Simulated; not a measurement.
{"formula": "Na2BaSiO4", "space_group": "I-42m", "property": "refractive index and optical absorption", "method": {"name": "r²SCAN by independent particles, moved to HSE06's gap, without excitons, local fields, phonons or spin–orbit coupling", "program": "dft", "known_error": "In our tests on 54 crystals with direct gaps over 1.2 eV, it missed the refractive index measured below the gap by 3% on average, while Abbe numbers were about a quarter too high, and absorption near the edge was often only half the measured."}, "notes": ["The remaining notes are on the crystal's structure and ground state.", "The gap in r²SCAN is typically 20 to 30% too narrow, by our tests."], "values": {"refractive_index_at_long_wavelengths": 1.67, "electronic_permittivity": 2.78, "refractive_index_at_589_nm": 1.69, "refractive_index_at_589_nm_by_polarisation": {"across c": 1.67, "along c": 1.71}, "birefringence_at_long_wavelengths": 0.031, "birefringence_at_589_nm": 0.033, "abbe_number": 52, "onset_of_direct_absorption_at_1_per_μm_eV": 6.38, "onset_above_band_gap_eV": 0.64, "onset_of_direct_absorption_at_10_per_μm_eV": 6.93, "direct_absorption_at_589_nm_per_μm": 0, "efficiency_of_an_ideal_solar_cell_0.5_μm_thick_by_direct_absorption_percent": 0.0}, "structure": {"cell": {"a": 5.681, "c": 6.968}, "sites": [["Na", "4d", 0, 0.5, 0.25], ["Ba", "2a", 0, 0, 0], ["Si", "2b", 0, 0, 0.5], ["O", "8i", 0.169, 0.169, 0.366]], "relaxed_in": "r²SCAN", "starting_structure": "a calculated one from the Alexandria database"}, "ground_state": {"method": "r²SCAN", "program": "dft", "energy_above_hull_meV_per_atom": 32, "magnetic_order": "none"}, "notes_on_the_results": {"notes": ["Every transition is moved up by 1.00 eV, which makes the least direct gap 5.86 eV, as in HSE06. The band gap in HSE06 is 5.74 eV, and without phonons nothing is absorbed between the two.", "The transition across r²SCAN's least direct gap, at Γ, is weak: its Kane energy 2|p|²/m is 0.03 eV, as a mean over polarisations (0.04 across c and 0.00 along c). That is summed over the 2 transitions within about 0.03 eV of the lowest. The first transition at that point whose mean Kane energy is 1 eV or more lies 0.48 eV higher.", "Direct absorption that is under 1 per μm, but can still matter in a thick piece, begins at the least direct gap of 5.86 eV.", "Some polarisation reaches 1 per μm at 6.34 eV, and at 6.58 eV all of them do, a spread of 0.24 eV. By axis, it is first reached at 6.58 eV across c and 6.34 eV along c.", "Up to 13 eV, the mean ε₂, smoothed by 0.1 eV, has peaks of 1.3 at 7.3 eV, 5.8 at 8.6 eV and 2.9 at 11.1 eV.", "The onsets share the error of HSE06's gap. In our tests on crystals other than halides to which it gave 4 to 6 eV, HSE06 missed 14 measured band gaps by 0.4 eV on average, nearly always too narrow, and 28 edges of absorption by as much, either way."]}, "run_times": {"this_property": ["HSE06 single point with band energies (8 atoms, 75 k-points, bands at 4 k-points): 14 s on 16 vCPUs (Intel Xeon).", "r²SCAN single point with independent-particle optics (8 atoms, 144 k-points, 72-point k-mesh for the optics, 58 bands, k·p interpolation between the k-points): 28 s on 4 vCPUs (Intel Xeon).", "r²SCAN single point with independent-particle optics (8 atoms, 144 k-points, 1 k-point for the optics, 21 empty bands): 10 s on 4 vCPUs (Intel Xeon).", "Together these used 6.3 vCPU-minutes."]}}